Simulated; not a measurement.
{"formula": "Zr3Fe4Ge2Si2", "space_group": "Immm", "property": "band gap", "method": {"name": "HSE06, without phonons or spin–orbit coupling", "program": "dft", "known_error": "In our tests HSE06 closed several narrow gaps, of up to 0.3 eV, and an optical one of 0.75 eV. A zero can also be false where the real crystal has a lower symmetry."}, "notes": ["The remaining notes are on the crystal's structure and ground state.", "r²SCAN puts the magnetic metals Cr, Fe and Co too low in energy beside many of their compounds, so one that has been made can seem unstable, most of all where that element is among its competing phases.", "r²SCAN can give a metal moments that are too large, or that the real one lacks, and can choose the wrong order."], "caution": "The crystal's structure or ground state is in some doubt; see the notes after the results.", "structure": {"cell": {"a": 3.906, "b": 6.569, "c": 12.991}, "sites": [["Zr", "2a", 0, 0, 0], ["Zr", "4j", 0.5, 0, 0.3726], ["Fe", "8l", 0, 0.3136, 0.3218], ["Ge", "4h", 0, 0.1996, 0.5], ["Si", "4i", 0, 0, 0.2203]], "relaxed_in": "r²SCAN", "starting_structure": "a calculated one from the Open Quantum Materials Database"}, "values": {"band_gap_eV": 0.0}, "ground_state": {"method": "r²SCAN", "program": "dft", "energy_above_hull_meV_per_atom": 10, "band_gap_eV": 0.0, "magnetic_order": "antiferromagnetic"}, "notes_on_the_results": {"notes": ["The remaining notes are on the crystal's structure and ground state.", "In its magnetic order, a distortion shifts atoms by up to 0.04 Å, which is averaged out in the structure that is given."]}, "run_times": {"this_property": ["HSE06 single point with band energies (22 atoms, 60 k-points, bands at 14 k-points, spin-polarised): 2.6 min on 32 vCPUs (AMD EPYC).", "HSE06 single point (22 atoms, 60 k-points, spin-polarised): 2.9 min on 16 vCPUs (AMD EPYC).", "Together these used 2.2 vCPU-hours."]}}